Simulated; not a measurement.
{"formula": "BeSiN2", "space_group": "Pna2_1", "property": "point defect", "of": {"defect": "interstitial N"}, "method": {"name": "DD-RSH-CAM supercell at one k-point, with the atoms held where r²SCAN left them after a search in PBEsol, and corrected for its size", "program": "VASP 6.6.1, with our DFT code for the band gap and the permittivities, and pydefect 0.10.1 for the correction", "known_error": "This sort of defect wasn't checked systematically, but donors' levels deeper than 0.1 eV were 0.4 eV from measured ones on average, and anion vacancies' 0.2 eV."}, "notes": ["Charges from +3 to −3 were calculated, in a supercell of 128 atoms whose images lie 11.0 Å apart. There, at one mean-value k-point, away from Γ, VASP relaxed 24 defect structures with PBEsol, and then, with r²SCAN, the best at each charge that the defect held. A relaxation stops, often at its first step in the second functional, once it is predicted to gain under 4 meV more in the first or 8 meV in the second, and that gain is counted. One that runs out of steps may have up to 50 meV left. The size correction (after Kumagai and Oba) uses a static permittivity of 8.0 to 9.1 by axis.", "Each charge's spin was chosen in PBEsol, at a k-point that splits degenerate levels, so a higher one may be the true one. Only its likeliest places were calculated, so a lower one may have been missed. Only the nearest neighbours are listed, so longer bonds may be left out.", "The remaining notes are on the crystal's structure and ground state.", "The gap in r²SCAN is typically 20 to 30% too narrow, by our tests."], "caution": "Some of these results are doubtful; see the notes after them.", "values": {"host_band_gap_eV": 7.51, "stable_charges": [3, 2, 1, 0, -1, -3], "transition_levels": [{"charges": "+3/+2", "above_valence_band_eV": 0.57, "below_conduction_band_eV": 6.94}, {"charges": "+2/+1", "above_valence_band_eV": 0.98, "below_conduction_band_eV": 6.52}, {"charges": "+1/0", "above_valence_band_eV": 2.96, "below_conduction_band_eV": 4.54}, {"charges": "0/-1", "above_valence_band_eV": 4.06, "below_conduction_band_eV": 3.44}, {"charges": "-1/-3", "above_valence_band_eV": 6.1, "below_conduction_band_eV": 1.41}]}, "structure": {"cell": {"a": 4.971, "b": 5.741, "c": 4.673}, "sites": [["Be", "4a", 0.083, 0.1253, 0], ["Si", "4a", 0.0851, 0.6251, -0.0003], ["N", "4a", 0.0847, 0.1281, 0.3795], ["N", "4a", 0.0791, 0.6221, 0.374]], "relaxed_in": "r²SCAN", "starting_structure": "a measured one from the Crystallography Open Database"}, "ground_state": {"method": "r²SCAN", "program": "our DFT code", "energy_above_hull_meV_per_atom": 0, "magnetic_order": "none"}, "notes_on_the_results": {"notes": ["VASP then ran DD-RSH-CAM on seven of the defect's structures and on the perfect cell, with the atoms held. Those are the states that were stable in r²SCAN or might become so, and the hybrid hasn't tested any other charge. The valence-band top is the perfect cell's highest level, moved by r²SCAN's step from its k-point to the true top, and the gap of 7.5 eV is DD-RSH-CAM's by our DFT code. DD-RSH-CAM's share of exact exchange falls from 100% at short range to 23% at long range, which is the inverse of the crystal's electronic permittivity, and is half way between at 0.3 Å.", "As the Fermi level rises through the gap, the defect's charge goes from +3 to +2, then +1, then 0, then −1, then −3. (+3/+2) lies 0.57 eV above the valence-band top and 6.94 eV below the conduction-band bottom. (+2/+1) lies 0.98 eV above the valence-band top and 6.52 eV below the conduction-band bottom. (+1/0) lies 2.96 eV above the valence-band top and 4.54 eV below the conduction-band bottom. (0/−1) lies 4.06 eV above the valence-band top and 3.44 eV below the conduction-band bottom. (−1/−3) lies 6.10 eV above the valence-band top and 1.41 eV below the conduction-band bottom. It takes more than one electron at once (negative U), and there the charge −2 lies 0.82 eV higher.", "Counting from the valence-band top, the study from r²SCAN's energies, in HSE06's gap of 6.5 eV, has (+2/+1) at 0.84 eV; (+1/0) at 2.39 eV; (0/−1) at 3.50 eV; (−1/−3) at 5.54 eV. That puts (+2/+1) 5.66 eV, (+1/0) 4.11 eV, (0/−1) 3.00 eV and (−1/−3) 0.96 eV below HSE06's conduction-band bottom.", "At a charge of −3, it has 2 Be at 1.58 to 1.79 Å and 3 Si at 1.84 to 1.93 Å, and one N atom has moved 0.9 Å away from it. At a charge of −1, it has 1 N at 1.52 Å, 1 Be at 1.58 Å and 2 Si at 1.75 to 1.78 Å, and one N atom has moved 0.8 Å away from it. At a charge of 0, with one unpaired electron and 72% of the atoms' spin on two N, it has 1 N at 1.35 Å. At a charge of +1, with two unpaired electrons and 77% of the atoms' spin on two N, it has 1 N at 1.27 Å. At a charge of +2, with one unpaired electron and 69% of the atoms' spin on one N, it has 1 N at 1.21 Å.", "At a charge of +2, DD-RSH-CAM leaves a force of 1.9 eV/Å, net of any in the perfect cell, on an atom, so that state might gain up to some tenths of an eV by relaxing.", "In the study in r²SCAN, the last hole at a charge of +3 is bound hardly more deeply, if at all, than one that traps itself in the perfect crystal, which gains 0.15 eV with its self-interaction avoided. So it may belong or pass to the host, and that charge may not be stable."]}, "run_times": {"this_property": ["Our DFT code, r²SCAN DFPT permittivity and Born charges with their ground state (16 atoms, 72 k-points, further k-points of its own for the field's response): 8 s on 16 vCPUs (AMD EPYC).", "Our DFT code, RPA@r²SCAN dielectric matrix at one q-point with its ground state (16 atoms, 4 k-points, 1,197 empty bands, 150 eV screening cutoff): 17 s on 16 vCPUs (AMD EPYC).", "Our DFT code, DD-RSH-CAM single point (16 atoms, 54 k-points): 20 s on 16 vCPUs (AMD EPYC).", "Our DFT code, DD-RSH-CAM's screened stand-in single point with band energies (16 atoms, 54 k-points, bands at 3 k-points): 33 s on 16 vCPUs (AMD EPYC).", "Our DFT code, r²SCAN single point (16 atoms, 72 k-points): 4 s on 4 vCPUs (AMD EPYC).", "Our DFT code, HSE06 single point with band energies (16 atoms, 54 k-points, bands at 3 k-points): 18 s on 16 vCPUs (AMD EPYC).", "Our DFT code, r²SCAN single point with band energies (16 atoms, 180 k-points, bands at 4 k-points): 16 s on 4 vCPUs (AMD EPYC).", "Our DFT code, r²SCAN DFPT Γ-point phonons, permittivity and Born charges with their ground state (16 atoms, 72 k-points, further k-points of its own for the field's response): 11 s on 16 vCPUs (AMD EPYC).", "pydefect, finite-size charge corrections, 34 runs: 2 to 3 s each on 4 vCPUs (Intel Xeon), summing to 77 s.", "Its runs, timed or not, include those on the perfect crystal, and the semilocal search for the defect's structures."]}}